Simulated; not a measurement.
{"formula": "Sr(BF4)2", "space_group": "P-3m1", "property": "lattice thermal conductivity", "of": {"temperature_K": 300}, "method": {"name": "harmonic phonons by finite displacements in r²SCAN+rVV10", "program": "Our DFT code for the forces and phonopy 4.13 for the interpolation, with our own scripts for the force constants and sums", "known_error": "In our tests of r²SCAN, 11 of 136 crystals with a measured structure had an imaginary mode, and in 7 crystals whose lowest mode was at 20i to 73i cm⁻¹, VASP's lay within 9 cm⁻¹ of it."}, "notes": ["The remaining notes are on the crystal's structure and ground state.", "The gap of a halide in r²SCAN+rVV10 is typically 25 to 35% too narrow, by our tests."], "caution": "Some of these results are doubtful; see the notes after them.", "structure": {"cell": {"a": 5.799, "c": 4.705}, "sites": [["Sr", "1a", 0, 0, 0], ["B", "2d", "1/3", "2/3", 0.3863], ["F", "2d", "1/3", "2/3", 0.6772], ["F", "6i", 0.2019, 0.7981, 0.2799]], "relaxed_in": "r²SCAN+rVV10", "starting_structure": "a calculated one from the Alexandria database"}, "values": {"conductivity_W_per_m_K": null}, "ground_state": {"method": "r²SCAN+rVV10", "program": "our DFT code", "energy_above_hull_meV_per_atom": 42, "magnetic_order": "none"}, "notes_on_the_results": {"notes": ["No conductivity was calculated, since the Boltzmann equation needs every phonon to be real.", "There are imaginary modes at 1 of the 6 wavevectors that were calculated. The lowest calculated mode is 46i cm⁻¹ at L. It has 54% of its kinetic energy on F and 38% on Sr, and moves the atoms mostly perpendicular to c. So the crystal would distort at 0 K, unless zero-point motion prevents it. Heat can make such a structure stable, which harmonic phonons can't show.", "The remaining notes are on the crystal's structure and ground state.", "The crystal's relaxation moved far from the starting structure.", "The crystal lies 42 meV per atom above another structure of this formula, one built by analogy with a form of BaB₂F₈, in space group C2/m.", "Another structure of this formula, in space group Pbca, lies 38 meV per atom below the crystal."]}, "run_times": {"this_property": ["Our DFT code, r²SCAN+rVV10 single point, 11 runs (11 atoms, 128 k-points): 5 to 20 s each on 4 vCPUs, summing to 2.5 min.", "Our DFT code, r²SCAN+rVV10 single point, 42 runs: from 5 s to 38 s (both of those: 22 atoms, 64 k-points) on 16 vCPUs, summing to 10 min.", "Our DFT code, r²SCAN DFPT permittivity and Born charges with their ground state (11 atoms, 80 k-points, further k-points of its own for the field's response): 11 s on 16 vCPUs (Intel Xeon).", "phonopy, phonon spectrum and thermal properties from given force constants (11 atoms): 4 s on 4 vCPUs (AMD EPYC).", "phonopy, phonon density of states from given force constants (11 atoms): 2 s on 4 vCPUs (AMD EPYC).", "Together these used 3.0 vCPU-hours."]}}